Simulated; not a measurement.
{"material": "amorphous SiO₂/largely crystalline HfO₂ with an oxide layer of 50% Po and 50% Zr", "family": "dipole layers between amorphous silica and largely crystalline hafnia", "design": {"dopant": "Zr", "codopant": "Po", "share": 50}, "added_cations_1e14_per_cm2": {"Po": 3.63, "Zr": 3.63}, "method": "Learned potentials made this structure. NEP89 quenched the two films, and PET-MAD relaxed them, and then, with every mass set to 25 u, melted the middle of the stack at 5000 K, held it at 3200 K for 4.5 ps, cooled it to 1400 K in 9 ps and then to 100 K, and relaxed it. r²SCAN at 500 eV (PAW, Γ point, dipole correction) then relaxed it for up to 12 steps, towards 0.12 eV/Å. Atoms tagged 0 stayed where the potentials put them, and those tagged 2 moved as one body. The undoped stacks' and crystalline oxides' values were calculated beforehand in the DFT code, with the same PAW files. A threshold shift is the vacuum step of a blank, which is the same stack with a layer of HfO₂, less this stack's.", "check_against_measurements": "This method missed its check: for six elements, differences between mean shifts were 0.32 V off, where 0.25 was allowed and predicting no change gives 0.44. That supports a large change's direction, and not its size. The other quantities are unchecked. No measured shift was compared for Po. No measured shift was compared for Zr.", "limits": "There is no silicon channel, gate metal or fixed charge, and the layer was put at the interface by hand. The potentials have no explicit long-range electrostatics. PET-MAD's energies favour large dipoles more than r²SCAN's do, so it probably exaggerates differences between layers. The slab's free faces can set its gap. The melt's height is fixed by an assumed volume for each oxide, which the added thickness mostly repeats.", "note": "This is one small glass. Its step scatters from glass to glass by 0.6 to 1.2 V, depending on the layer, so only the mean of many is a prediction. A state's shares are as the DFT code divides it among the atoms, and another division would give other shares.", "zero_of_the_shifts": "The blank only adds HfO₂ to HfO₂, which should shift nothing, yet its vacuum step lies 0.26 ± 0.05 V from that of the stack with no layer, for an unknown cause. So the zero of these shifts is unsure by about that much, and those from the blank were mostly more negative than the measured ones.", "threshold_shift_of_all_cells_V": {"mean": -0.656, "standard_error": 0.065, "cells": 125, "mean_from_the_stack_with_no_layer": -0.385}, "r2SCAN": {"vacuum_step_hafnia_less_silica_eV": -1.399, "slab_gap_eV": 3.391, "highest_filled_state_shares": {"O": 0.93, "Si": 0.01, "Hf": 0.03, "Zr": 0.01, "Po": 0.03}, "lowest_empty_state_shares": {"O": 0.44, "Si": 0.01, "Hf": 0.04, "Zr": 0.03, "Po": 0.48}, "threshold_shift_V": 0.433, "largest_force_left_eV_per_angstrom": 0.187, "dopants": {"Po": {"effective_coordination_number": 4.1, "oxygen_bond_angstrom": 2.135, "share_of_its_oxygens_on_Si": 0.47, "share_of_its_oxygens_on_Hf": 0.33}, "Zr": {"effective_coordination_number": 5.65, "oxygen_bond_angstrom": 2.111, "share_of_its_oxygens_on_Si": 0.43, "share_of_its_oxygens_on_Hf": 0.57}}, "Si_O_Si_bridges": 39, "oxygens_on_one_Si": 18, "O_O_bonds": 0}, "HSE06_on_that_structure": {"vacuum_step_hafnia_less_silica_eV": -1.53, "slab_gap_eV": 4.337}, "structure_from_the_learned_potentials": {"cell_angstrom": [10.5, 10.5, 29.0], "elements": "O Si Si Si O O O Si O O O O O O O Si O O Si Si O O Si O O Si O O Si O Si O Si O Si O O O Si O O O O O Si Si O O O Si O O O O Si O O Si O O O O O Si O Si O Si Si Si O O O O Hf O O O Hf Hf O Hf O Hf Hf O O Hf O O O O Hf O O O O Hf Hf O O O Hf O O Hf O O O O Hf O Hf Hf O O Hf Hf Hf O O O O O O O O O Hf O O Hf Hf Hf Hf O O O O Hf O O O O Zr Po Po O Zr O O O O O O O O Zr O Po O Zr O O O Po O O", "tags": "000101011001010100111011011100010111100000010000100101010111101011000101121212111112222212121112122222221121222112121211212212111121221211222111111111111111111111111111", "positions_angstrom": [[7.743, 0.365, 5.365], [9.655, 6.299, 7.983], [7.18, 1.645, 6.24], [8.073, 6.464, 10.697], [1.966, 5.513, 5.567], [2.632, 3.887, 9.58], [10.245, 7.582, 7.198], [2.747, 9.371, 10.075], [2.19, 0.345, 10.569], [6.762, 8.245, 5.17], [7.498, 1.3, 7.818], [9.96, 0.19, 10.196], [8.402, 5.485, 7.333], [2.743, 1.156, 13.905], [0.429, 5.288, 7.905], [7.386, 2.113, 15.819], [3.124, 0.401, 6.591], [3.268, 7.054, 7.329], [1.496, 8.424, 12.583], [1.599, 3.696, 10.866], [4.699, 6.479, 9.492], [9.973, 4.476, 5.613], [5.18, 7.586, 10.612], [0.386, 9.521, 12.854], [5.882, 6.712, 7.158], [10.461, 5.871, 12.463], [8.408, 0.046, 12.348], [7.371, 10.219, 9.905], [1.796, 0.036, 7.461], [5.55, 1.588, 6.04], [4.544, 6.226, 7.916], [1.954, 8.32, 11.022], [3.195, 3.532, 8.008], [9.071, 6.671, 9.426], [1.817, 2.443, 13.653], [8.148, 1.886, 14.428], [9.976, 5.0, 13.759], [1.057, 1.199, 8.356], [6.973, 10.341, 8.367], [4.412, 6.795, 5.031], [4.245, 4.676, 7.533], [9.366, 8.758, 5.179], [4.045, 2.17, 8.116], [2.912, 0.811, 16.755], [7.913, 9.271, 5.759], [8.308, 4.665, 5.936], [7.144, 5.593, 5.132], [2.264, 9.379, 8.507], [1.074, 6.906, 13.004], [2.872, 6.86, 5.751], [5.365, 10.351, 8.009], [0.657, 4.977, 11.272], [7.734, 9.245, 7.408], [4.345, 8.971, 10.272], [6.051, 6.814, 5.546], [0.571, 2.511, 10.511], [7.751, 3.126, 5.91], [8.479, 0.501, 10.82], [8.186, 2.108, 10.744], [2.748, 8.621, 13.632], [9.144, 6.663, 11.92], [1.903, 3.441, 6.996], [8.354, 2.317, 17.152], [0.908, 4.65, 6.473], [4.744, 7.004, 12.055], [9.652, 8.795, 16.074], [0.64, 10.018, 6.49], [0.274, 8.526, 5.999], [4.538, 0.976, 7.158], [0.817, 1.029, 9.95], [1.712, 7.989, 5.361], [6.801, 0.666, 16.411], [2.116, 5.879, 16.068], [2.172, 5.768, 22.148], [10.072, 2.208, 19.813], [10.145, 2.273, 21.941], [6.002, 2.872, 12.378], [2.173, 9.269, 22.151], [4.717, 2.187, 19.876], [10.224, 5.896, 19.831], [7.21, 7.333, 16.568], [7.354, 3.932, 18.109], [8.994, 0.306, 19.448], [3.638, 9.268, 23.548], [6.303, 0.525, 22.446], [7.418, 2.276, 22.149], [4.89, 5.774, 21.964], [6.303, 7.522, 22.447], [8.45, 5.454, 18.991], [4.933, 0.522, 23.921], [5.472, 7.397, 14.861], [7.749, 4.025, 23.965], [10.291, 9.221, 19.643], [5.612, 4.065, 20.291], [0.476, 4.048, 20.276], [7.415, 9.274, 22.151], [5.933, 2.35, 18.331], [3.638, 2.267, 23.548], [8.895, 2.273, 23.529], [10.187, 7.523, 23.896], [7.747, 0.526, 23.964], [10.144, 5.772, 21.941], [3.637, 5.768, 23.546], [4.89, 9.273, 21.965], [0.993, 7.482, 20.284], [2.089, 0.877, 18.49], [2.49, 7.517, 23.965], [6.097, 5.692, 18.204], [2.49, 4.018, 23.964], [4.934, 7.519, 23.921], [1.058, 0.518, 22.429], [0.284, 1.9, 13.497], [5.011, 9.277, 19.822], [1.058, 4.018, 22.426], [1.375, 9.296, 18.359], [2.49, 0.517, 23.969], [7.558, 7.324, 18.572], [8.895, 5.772, 23.529], [6.46, 5.633, 15.53], [3.071, 2.653, 19.012], [10.189, 4.02, 23.897], [8.183, 2.781, 19.543], [10.186, 0.522, 23.897], [4.934, 4.021, 23.922], [6.165, 7.455, 20.228], [4.891, 2.275, 21.965], [6.203, 0.544, 20.272], [0.447, 6.257, 17.982], [2.934, 10.167, 15.182], [3.778, 7.787, 19.302], [2.173, 2.266, 22.15], [4.777, 5.855, 19.704], [1.058, 7.519, 22.426], [8.894, 9.272, 23.529], [7.35, 0.849, 18.473], [7.417, 5.773, 22.149], [8.29, 4.998, 16.365], [1.856, 3.454, 14.955], [7.748, 7.522, 23.963], [6.303, 4.024, 22.447], [10.143, 9.272, 21.941], [3.208, 5.478, 18.502], [0.869, 0.534, 20.328], [3.617, 5.217, 13.644], [2.208, 7.386, 17.951], [4.961, 4.845, 12.214], [3.062, 4.102, 16.669], [6.83, 7.54, 10.566], [6.422, 9.134, 15.87], [9.219, 8.744, 17.66], [6.533, 5.175, 13.57], [4.851, 9.932, 15.057], [7.389, 4.981, 10.924], [8.961, 7.7, 19.968], [0.268, 9.883, 15.584], [2.338, 3.218, 12.256], [8.376, 9.345, 15.13], [3.558, 6.958, 14.649], [10.086, 7.304, 15.522], [10.309, 5.325, 15.857], [2.997, 8.233, 16.305], [9.681, 0.264, 13.869], [4.547, 5.337, 16.035], [6.379, 9.317, 18.211], [3.726, 0.259, 19.664], [7.923, 3.35, 12.358], [6.429, 3.439, 15.979], [0.55, 2.078, 18.148]]}, "structure_after_r2SCAN": {"cell_angstrom": [10.5, 10.5, 29.0], "elements": "O Si Si Si O O O Si O O O O O O O Si O O Si Si O O Si O O Si O O Si O Si O Si O Si O O O Si O O O O O Si Si O O O Si O O O O Si O O Si O O O O O Si O Si O Si Si Si O O O O Hf O O O Hf Hf O Hf O Hf Hf O O Hf O O O O Hf O O O O Hf Hf O O O Hf O O Hf O O O O Hf O Hf Hf O O Hf Hf Hf O O O O O O O O O Hf O O Hf Hf Hf Hf O O O O Hf O O O O Zr Po Po O Zr O O O O O O O O Zr O Po O Zr O O O Po O O", "tags": "000101011001010100111011011100010111100000010000100101010111101011000101121212111112222212121112122222221121222112121211212212111121221211222111111111111111111111111111", "positions_angstrom": [[7.743, 0.365, 5.365], [9.655, 6.299, 7.983], [7.18, 1.645, 6.24], [8.041, 6.456, 10.644], [1.966, 5.513, 5.567], [2.649, 3.922, 9.542], [10.245, 7.582, 7.198], [2.799, 9.386, 10.037], [2.248, 0.351, 10.552], [6.762, 8.245, 5.17], [7.498, 1.3, 7.818], [10.011, 0.166, 10.174], [8.402, 5.485, 7.333], [2.955, 1.362, 13.699], [0.429, 5.288, 7.905], [7.586, 2.272, 15.536], [3.124, 0.401, 6.591], [3.268, 7.054, 7.329], [1.6, 8.412, 12.462], [1.606, 3.758, 10.797], [4.683, 6.472, 9.505], [9.973, 4.476, 5.613], [5.145, 7.578, 10.635], [0.539, 9.568, 12.68], [5.882, 6.712, 7.158], [10.48, 5.903, 12.324], [8.518, 0.002, 12.326], [7.393, 10.179, 9.897], [1.796, 0.036, 7.461], [5.55, 1.588, 6.04], [4.544, 6.226, 7.916], [2.013, 8.278, 10.9], [3.195, 3.532, 8.008], [9.05, 6.736, 9.398], [1.955, 2.612, 13.568], [8.302, 2.058, 14.108], [10.119, 5.011, 13.634], [1.057, 1.199, 8.356], [6.973, 10.341, 8.367], [4.412, 6.795, 5.031], [4.245, 4.676, 7.533], [9.366, 8.758, 5.179], [4.045, 2.17, 8.116], [3.462, 0.811, 16.449], [7.913, 9.271, 5.759], [8.308, 4.665, 5.936], [7.144, 5.593, 5.132], [2.264, 9.379, 8.507], [1.12, 6.914, 12.827], [2.872, 6.86, 5.751], [5.365, 10.351, 8.009], [0.59, 5.008, 11.093], [7.734, 9.245, 7.408], [4.386, 8.991, 10.27], [6.051, 6.814, 5.546], [0.64, 2.5, 10.53], [7.751, 3.126, 5.91], [8.522, 0.446, 10.795], [8.229, 2.047, 10.7], [2.878, 8.649, 13.45], [9.101, 6.641, 11.884], [1.903, 3.441, 6.996], [8.676, 2.421, 16.769], [0.908, 4.65, 6.473], [4.655, 6.982, 12.068], [10.04, 8.891, 15.856], [0.64, 10.018, 6.49], [0.274, 8.526, 5.999], [4.538, 0.976, 7.158], [0.859, 1.02, 9.95], [1.712, 7.989, 5.361], [7.012, 0.824, 16.09], [2.578, 6.068, 15.722], [2.632, 5.893, 21.821], [10.542, 2.31, 19.487], [10.605, 2.398, 21.614], [6.148, 2.868, 12.368], [2.632, 9.394, 21.824], [5.142, 2.315, 19.544], [10.706, 6.014, 19.522], [7.604, 7.518, 16.309], [7.796, 4.068, 17.841], [9.442, 0.414, 19.119], [4.098, 9.392, 23.221], [6.762, 0.65, 22.119], [7.878, 2.401, 21.822], [5.35, 5.899, 21.637], [6.762, 7.648, 22.12], [8.944, 5.576, 18.68], [5.393, 0.646, 23.594], [6.068, 7.58, 14.396], [8.208, 4.15, 23.638], [10.758, 9.33, 19.34], [6.065, 4.188, 19.959], [0.948, 4.158, 19.95], [7.875, 9.399, 21.824], [6.375, 2.473, 18.036], [4.098, 2.392, 23.221], [9.355, 2.398, 23.202], [10.647, 7.648, 23.569], [8.207, 0.651, 23.637], [10.603, 5.897, 21.614], [4.097, 5.893, 23.219], [5.35, 9.398, 21.638], [1.465, 7.606, 19.973], [2.551, 1.005, 18.129], [2.95, 7.642, 23.638], [6.582, 5.82, 17.94], [2.95, 4.143, 23.637], [5.393, 7.644, 23.594], [1.518, 0.643, 22.102], [0.449, 2.025, 13.364], [5.444, 9.416, 19.503], [1.518, 4.143, 22.099], [1.833, 9.381, 18.019], [2.95, 0.642, 23.642], [8.027, 7.453, 18.316], [9.355, 5.897, 23.202], [6.952, 5.847, 15.261], [3.551, 2.772, 18.567], [10.648, 4.144, 23.57], [8.659, 2.874, 19.188], [10.646, 0.648, 23.57], [5.393, 4.146, 23.595], [6.612, 7.598, 19.919], [5.351, 2.4, 21.638], [6.644, 0.674, 19.948], [0.952, 6.375, 17.671], [3.352, 10.287, 14.82], [4.25, 7.895, 18.948], [2.633, 2.392, 21.823], [5.227, 5.982, 19.382], [1.517, 7.644, 22.099], [9.354, 9.397, 23.202], [7.782, 0.967, 18.162], [7.877, 5.898, 21.822], [8.723, 5.104, 16.126], [1.995, 3.575, 14.894], [8.208, 7.647, 23.636], [6.762, 4.148, 22.12], [10.603, 9.398, 21.614], [3.697, 5.553, 18.121], [1.339, 0.653, 19.987], [4.044, 5.041, 13.79], [2.713, 7.515, 17.584], [5.174, 4.713, 12.151], [3.674, 4.386, 16.185], [6.787, 7.523, 10.625], [6.74, 9.281, 15.556], [9.645, 8.812, 17.439], [6.83, 5.213, 13.319], [5.236, 10.024, 14.506], [7.405, 4.95, 10.739], [9.428, 7.802, 19.713], [0.617, 10.014, 15.363], [2.415, 3.46, 12.187], [8.734, 9.502, 14.991], [4.128, 7.133, 14.292], [10.434, 7.416, 15.274], [10.75, 5.435, 15.639], [3.613, 8.379, 15.971], [9.934, 0.337, 13.717], [5.071, 5.859, 15.852], [6.8, 9.468, 17.905], [4.156, 0.393, 19.358], [8.094, 3.369, 12.232], [6.693, 3.646, 15.722], [0.976, 2.164, 17.798]]}, "run_times": ["melt and quench of 2 cells with the learned potential PET-MAD, 64 runs (168 atoms): 2,238 to 5,325 s each on 4 vCPUs (AMD EPYC, Intel Xeon).", "r²SCAN relaxation, 127 runs (168 atoms): 553 to 5,381 s each on 16 vCPUs (AMD EPYC, Intel Xeon).", "HSE06 single point, 4 runs (168 atoms): 785 to 1,457 s each on 16 vCPUs (AMD EPYC, Intel Xeon)."]}